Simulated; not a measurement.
{"formula": "V3NiC", "space_group": "P2_1/m", "property": "magnetic ground state among collinear orders", "method": {"name": "r²SCAN", "program": "dft", "known_error": "On metals of V to Ni other than oxides and halides in our tests, it told rightly whether a magnet has a net moment or is an antiferromagnet in 82 of 96, made strong magnets' net moments 14% too large on average, and gave moments to 13 of 22 that have no magnetic order. Its competing phases and elements may have used any of our builds. Put on one zero, their energies agreed within 0.13 meV per atom in nine of ten, but about one magnetic run in fifty ended in another state."}, "notes": ["The moments are spins alone, and a site's is that within a sphere whose radius is about 0.4 of its atom's shortest bond.", "A label such as V1 counts that element's sites, in the structure's order.", "Moments that are too large can reverse the polarisation's sign, as they do in iron.", "In our tests r²SCAN made most magnetic metals' net moments too large, a few by over half. A weak moment can be several times too large, and even a large one may not be real."], "caution": "Some of these results are doubtful; see the notes after them.", "structure": {"cell": {"a": 5.452, "b": 2.874, "c": 7.721, "beta": 110.66}, "sites": [["V", "2e", 0.1038, 0.25, 0.418], ["V", "2e", 0.3099, 0.25, 0.8409], ["V", "2e", 0.8173, 0.25, 0.8639], ["Ni", "2e", 0.5488, 0.25, 0.3832], ["C", "2e", 0.9334, 0.25, 0.1406]], "relaxed_in": "r²SCAN", "starting_structure": "a calculated one from the Alexandria database"}, "values": {"magnetic_order": "ferromagnetic", "kind_of_order_is_decided_in_this_method": false, "net_moment_μB_per_formula_unit": 0.21, "magnetisation_T": 0.044, "site_moments_μB": {"V1": 0.15, "V2": 0.04, "V3": -0.05}, "spin_polarisation_at_fermi_level_percent": -5, "list_of_orders": [{"order": "parallel spins (0.1 μB on V)", "energy_meV_per_magnetic_atom": 0}, {"order": "no moments", "energy_meV_per_magnetic_atom": 1.6}]}, "ground_state": {"method": "r²SCAN", "program": "dft", "energy_above_hull_meV_per_atom": 118}, "notes_on_the_results": {"notes": ["By their coarse meshes of k-points, the list's energies can be several meV off.", "The polarisation is averaged over about 0.1 eV, and is negative since it favours the minority spin.", "The magnetic order is undecided, since the lowest states are too close to rank with confidence. The values are for one of them. DFT often gives a metal weak moments that the real one lacks, so this one's may not be real.", "This is the lowest state found from eight collinear starts. The list's distances and energies, per magnetic atom, are from rougher runs with fewer k-points, on the structure relaxed from parallel spins. With the two compared states relaxed and with the full k-points, the best other state lies 1.1 meV per magnetic atom higher. The atoms that count as magnetic here are 1/3 of the V."]}}